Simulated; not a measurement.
{"formula": "Cs2PtH6", "space_group": "Fm-3m", "property": "refractive index and optical absorption", "method": {"name": "r²SCAN by independent particles, moved to HSE06's gap, without excitons, local fields, phonons or spin–orbit coupling", "program": "dft", "known_error": "In our tests on 54 crystals with direct gaps over 1.2 eV, it missed the refractive index measured below the gap by 3% on average, while Abbe numbers were about a quarter too high, and absorption near the edge was often only half the measured."}, "notes": ["If p, d or f levels of Pt form a band edge, spin–orbit coupling mixes them, which can brighten a weak or forbidden transition, though not one that parity forbids.", "The onsets share the error of HSE06's gap. In our tests on nine compounds of Pd, Pt or Ir without moments, none an oxide, fluoride or chloride, HSE06 missed the measured gap by 0.3 eV on average, either way.", "The remaining notes are on the crystal's structure and ground state.", "The gap in r²SCAN is typically 20 to 30% too narrow, by our tests.", "With spin–orbit coupling a gap in r²SCAN is usually too narrow, so it needn't be nearer the real one than the gap without."], "caution": "Some of these results are doubtful; see the notes after them.", "structure": {"cell": {"a": 8.978}, "sites": [["Cs", "8c", 0.25, 0.25, 0.25], ["Pt", "4a", 0, 0, 0], ["H", "24e", 0.1828, 0, 0]], "relaxed_in": "r²SCAN", "starting_structure": "a calculated one from the Materials Project"}, "values": {"refractive_index_at_long_wavelengths": 1.72, "electronic_permittivity": 2.95, "refractive_index_at_589_nm": 1.76, "abbe_number": 27, "onset_of_direct_absorption_at_1_per_μm_eV": 4.9, "onset_above_band_gap_eV": 0.0, "onset_of_direct_absorption_at_10_per_μm_eV": 5.29, "direct_absorption_at_589_nm_per_μm": 0, "efficiency_of_an_ideal_solar_cell_0.5_μm_thick_by_direct_absorption_percent": 0.0}, "ground_state": {"method": "r²SCAN", "program": "dft", "energy_above_hull_meV_per_atom": 0, "magnetic_order": "none"}, "notes_on_the_results": {"notes": ["Every transition is moved up by 0.65 eV, which makes the least direct gap 4.89 eV, as in HSE06. That is also its band gap.", "The transition across r²SCAN's least direct gap, at X, is weak: its Kane energy 2|p|²/m is 0.87 eV, as a mean over polarisations. That is summed over the 2 transitions within about 0.03 eV of the lowest. The first transition at that point whose mean Kane energy is 1 eV or more lies 0.62 eV higher.", "Up to 12 eV, the mean ε₂, smoothed, has 6 peaks, of which the lowest in energy and the most prominent are 3.3 at 5.6 eV, 6.6 at 6.5 eV, 3.1 at 9.3 eV and 2.7 at 10.5 eV.", "Spin–orbit coupling, which is left out, narrows the least direct gap by 0.12 eV, and may move the onsets by as much."]}, "run_times": {"this_property": ["HSE06 single point with band energies, 2 runs (9 atoms, 3×3×3 k-mesh): 5 s (bands at 1 k-point) and 7 s (bands at 3 k-points) on 16 vCPUs (AMD EPYC).", "r²SCAN single point with independent-particle optics, 2 runs (9 atoms, 5×5×5 k-mesh): 6 s (1 k-point for the optics, 24 empty bands) and 42 s (41 empty bands) on 4 vCPUs (AMD EPYC).", "Together these used 6.4 vCPU-minutes."]}}